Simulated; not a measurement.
{"formula": "La3AgO6", "space_group": "P2/m", "property": "lattice thermal conductivity", "of": {"temperature_K": 600}, "method": {"name": "the phonons' Boltzmann equation with three-phonon, four-phonon and isotope scattering, and wave-like tunnelling between branches, on forces from r²SCAN", "program": "The DFT code, phono3py 4.13 and FourPhonon 1.3, with our own scripts for the force constants", "known_error": "In our tests near 300 K, some in PBEsol, crystals that were too anharmonic for this method or had imaginary modes came out at 0.3 to 4 times the measured value."}, "notes": ["The crystal is taken as perfectly ordered, and any mixing of its elements on one kind of site, as in a solid solution, would usually lower the conductivity, and greatly if their masses differ widely.", "An element's sites are numbered in the order in which the structure lists them.", "Wavevectors q are in the reciprocal axes of the conventional cell.", "The remaining notes are on the crystal's structure and ground state.", "In our tests on oxides and fluorides of Cu or Ag that is beyond divalent, the gap in r²SCAN was typically 45 to 65% narrower than HSE06's, which may itself be too wide."], "caution": "Some of these results are doubtful; see the notes after them.", "values": {"conductivity_W_per_m_K": null}, "structure": {"cell": {"a": 3.979, "b": 5.754, "c": 6.978, "beta": 104.16}, "sites": [["Ag", "1a", 0, 0, 0], ["La", "1c", 0, 0, 0.5], ["La", "2n", 0.3854, 0.5, 0.2258], ["O", "2l", 0.5, 0.2538, 0.5], ["O", "4o", 0.1375, 0.2487, 0.8332]], "relaxed_in": "r²SCAN", "starting_structure": "a calculated one, made by putting other elements into a structure from the Materials Project or the Crystallography Open Database and relaxing it with the learned potential PET-OMat"}, "ground_state": {"method": "r²SCAN", "program": "dft", "energy_above_hull_meV_per_atom": 0, "magnetic_order": "none"}, "notes_on_the_results": {"notes": ["The conductivity isn't settled, since at 600 K the calculated widths of its phonons are on average 9.2% of their frequencies, and we trust this perturbation theory only up to 8%. The fitted force constants give no imaginary phonon.", "The solution itself came to 1.65 W/(m K), as a mean over directions. That and the figures below may be far off, and count as no values. In our tests, crystals that were too anharmonic mostly came out at 0.4 to 0.9 times their measured conductivities, but CuI at 4 times. The force constants were fitted to the forces in 142 randomly displaced supercells, with Born charges found by perturbation theory with r²SCAN.", "By direction, the solution came to 1.66 W/(m K) along a, 2.03 along b and 1.34 along c, and its principal values are 1.22, 1.69 and 2.03. The lowest lies 15° from the normal to a and b.", "The heat capacity is 2.55 MJ/(m³ K). In displacements as large as classical thermal motion's, the cubic forces are 21% of the harmonic ones. The strongest bonds set that figure, which says little of a loosely held atom. Over all the modes, most of which carry little heat, the phonons' widths are on average 9.2% of their frequencies. Four-phonon collisions make 25% of the scattering of those that carry the heat.", "Half of the heat is carried by phonons below 76 cm⁻¹, and nine tenths below 440, in a spectrum that reaches 632. Half is carried by free paths of over 2.8 nm, in modes that hold 2.4% of the heat capacity. Half is carried by phonons that are faster than 2.7 km/s, and half by those that live longer than 1.1 ps. These medians follow whichever modes still carry the heat, so more scattering can raise them.", "By frequency, in steps of 100 cm⁻¹ from zero, the shares of the heat are 61, 15, 5, 6, 7 and 5%, with 1% above 600. By branch, counted from the lowest at each wavevector, the first 6 carry 11, 34, 10, 8, 2 and 1%, and the other 24 together 35%.", "These are the 8 modes with the largest shares of the heat on this mesh of 819 wavevectors, each with its number of equivalent wavevectors, its frequency, speed and lifetime, and their joint share: branch 2 at q = (1/13, 1/9, 0), ×4, 29 cm⁻¹, 3.1 km/s, 26 ps, 4.4%; branch 2 at q = (1/13, 0, 0), ×2, 19 cm⁻¹, 3.5 km/s, 34 ps, 4.4%; branch 3 at q = (0, 1/9, 0), ×2, 41 cm⁻¹, 6.3 km/s, 7.4 ps, 3.0%; branch 2 at q = (0, 0, 1/7), ×2, 21 cm⁻¹, 3.3 km/s, 22 ps, 2.7%; branch 2 at q = (0, 1/9, 0), ×2, 18 cm⁻¹, 2.8 km/s, 29 ps, 2.4%; branch 2 at q = (1/13, 1/9, −1/7), ×4, 38 cm⁻¹, 3.5 km/s, 6.6 ps, 1.5%; branch 3 at q = (1/13, 0, 0), ×2, 35 cm⁻¹, 5.2 km/s, 5.0 ps, 1.4%; branch 2 at q = (0, 1/9, 1/7), ×4, 33 cm⁻¹, 3.7 km/s, 4.7 ps, 1.2%. The modes nearest Γ also stand for the longer waves that the mesh misses, so their shares, and those of the lowest frequencies, depend on the mesh. The four-phonon rates are sampled at random, so the lifetime and share of a mode that is scattered mostly that way can be far off.", "It would be 33% higher without four-phonon scattering, the same with one isotope of each element, and 2% lower by relaxation times, which treat every collision as resisting the flow. Tunnelling between modes gives 31% of it, or 0.51 W/(m K), which is left out of the shares of the heat above. Our own correction for the longest sound waves, which phono3py's mesh samples poorly, gives 7% of the conductivity. In grains of 100 nm, whose walls scatter every phonon, it is 1.51 W/(m K), or 92% as much. That includes 0.51 W/(m K) of tunnelling, which was calculated again with the walls' scattering added to the modes' widths. Of the heat in those grains, tunnelling aside, half is carried below 86 cm⁻¹ and nine tenths below 462, and the lowest three branches carry 49%. With tunnelling, the conductivity within such a grain is 1.48 W/(m K) along a, 1.86 along b and 1.25 along c. Tunnelling isn't calculated again for the mean values without four-phonon scattering and with one isotope of each element, but is held at 0.51 W/(m K).", "By the fitted force constants, the lowest optical mode at Γ is 49 cm⁻¹, with 50% of its kinetic energy on La (50% on La2) and 50% on O (47% on O2); and the lowest mode of the waves that double the cell, at q = (0, 0, 1/2), is 15 cm⁻¹, moving the atoms mostly along b, with 68% of its kinetic energy on La (54% on La2 and 14% on La1) and 32% on O (29% on O2). Under 40 cm⁻¹ the fit can be off by tens of cm⁻¹, and can hide a weak instability. A mode can be low because its atoms are heavy, so these shares needn't show which atom is held most loosely.", "At 600 K its phonons are strongly damped. Heat then also shifts their frequencies, which is left out, and can change the value by a third or more.", "Its harmonic spectrum, by frozen waves, leaves it unsettled whether any mode is imaginary. The lowest came out at 5i cm⁻¹ at q = (0, 0, 1/2).", "The remaining notes are on the crystal's structure and ground state.", "The crystal's relaxation began in space group P-1 with 10 atoms in the primitive cell, and ended within 0.03 Å of the higher symmetry of space group P2/m."]}, "run_times": {"this_property": ["Drawing of randomly displaced supercells: 2 s on 4 vCPUs (AMD EPYC).", "r²SCAN single point, 94 runs: from 8 s (50 atoms, 2×2×2 k-mesh) to 28 s (50 atoms, 3×3×3 k-mesh) on 16 vCPUs (AMD EPYC), summing to 21 min.", "r²SCAN single point, 52 runs: from 20 s (30 atoms, 12 k-points) to 51 s (30 atoms, 18 k-points) on 4 vCPUs (AMD EPYC), summing to 24 min.", "r²SCAN DFPT permittivity and Born charges with their ground state (10 atoms, 90 k-points, further k-points of its own for the field's response): 28 s on 16 vCPUs (AMD EPYC).", "phono3py and FourPhonon, phonon Boltzmann transport with three-phonon scattering and randomly sampled four-phonon processes, after a fit of force constants to given forces (10 atoms, 819 three-phonon q-points): 5.3 min on 16 vCPUs (AMD EPYC).", "Together these used 8.7 vCPU-hours."]}}